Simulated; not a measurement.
{"formula": "Ag2SO3", "space_group": "P2_1/c", "property": "lattice thermal conductivity", "of": {"temperature_K": 600}, "method": {"name": "the phonons' Boltzmann equation with three-phonon, four-phonon and isotope scattering, and wave-like tunnelling between branches, on forces from r²SCAN", "program": "The DFT code, phono3py 4.13 and FourPhonon 1.3, with our own scripts for the force constants", "known_error": "In our tests near 300 K, some in PBEsol, crystals that were too anharmonic for this method or had imaginary modes came out at 0.3 to 4 times the measured value."}, "notes": ["An element's sites are numbered in the order in which the structure lists them.", "Wavevectors q are in the reciprocal axes of the conventional cell.", "The remaining notes are on the crystal's structure and ground state.", "r²SCAN puts Cu's and Ag's filled d levels too high, so such a compound's gap is typically 0.8 to 1.5 eV too narrow, and can close."], "caution": "Some of these results are doubtful; see the notes after them.", "structure": {"cell": {"a": 4.603, "b": 8.01, "c": 10.276, "beta": 111.88}, "sites": [["Ag", "4e", 0.069, 0.0217, 0.2027], ["Ag", "4e", 0.3652, 0.1129, 0.5641], ["S", "4e", 0.313, 0.7076, 0.6201], ["O", "4e", 0.1644, 0.6238, 0.1281], ["O", "4e", 0.3086, 0.6944, 0.4721], ["O", "4e", 0.3462, 0.2196, 0.784]], "relaxed_in": "r²SCAN", "starting_structure": "a measured one from the Crystallography Open Database"}, "values": {"conductivity_W_per_m_K": null}, "ground_state": {"method": "r²SCAN", "program": "dft", "energy_above_hull_meV_per_atom": 97, "magnetic_order": "none"}, "notes_on_the_results": {"notes": ["The conductivity isn't settled, since at 600 K the calculated widths of its phonons are on average 21.7% of their frequencies, counting none as over 100%, and we trust this perturbation theory only up to 8%. Without four-phonon scattering, whose calculated rates are unsure once they are so high, the mean width would be 11.2%. The fitted force constants give no imaginary phonon.", "The solution itself came to 0.58 W/(m K), as a mean over directions. That and the figures below may be far off, and count as no values. In our tests, crystals that were too anharmonic mostly came out at 0.4 to 0.9 times their measured conductivities, but CuI at 4 times. The force constants were fitted to the forces in 70 randomly displaced supercells, with Born charges found by perturbation theory with r²SCAN.", "By direction, the solution came to 0.55 W/(m K) along a, 0.56 along b and 0.62 along c, and its principal values are 0.54, 0.56 and 0.64. The lowest lies 2° from a.", "The heat capacity is 2.59 MJ/(m³ K). In displacements as large as classical thermal motion's, the cubic forces are 25% of the harmonic ones. The strongest bonds set that figure, which says little of a loosely held atom. Over all the modes, most of which carry little heat, the phonons' widths are on average 21.7% of their frequencies, and would be 11.2% without four-phonon scattering. Four-phonon collisions make 35% of the scattering of those that carry the heat.", "Half of the heat is carried by phonons below 28 cm⁻¹, and nine tenths below 154, in a spectrum that reaches 1027 and whose widest gap runs from 620 to 883. Half is carried by free paths of over 1.8 nm, in modes that hold 0.66% of the heat capacity. Half is carried by phonons that are faster than 1.3 km/s, and half by those that live longer than 1.5 ps. These medians follow whichever modes still carry the heat, so more scattering can raise them.", "By frequency, in steps of 50 cm⁻¹ from zero, the shares of the heat are 72, 13, 5, 2, 1, 1, 0, 0, 0 and 1%, with 5% above 500. By branch, counted from the lowest at each wavevector, the first 6 carry 22, 24, 18, 3, 2 and 1%, and the other 66 together 29%.", "These are the 8 modes with the largest shares of the heat on this mesh of 275 wavevectors, each with its number of equivalent wavevectors, its frequency, speed and lifetime, and their joint share: branch 3 at q = (0, 0, 1/5), ×2, 23 cm⁻¹, 3.1 km/s, 5.8 ps, 5.9%; branch 3 at q = (1/11, 0, −1/5), ×2, 28 cm⁻¹, 3.2 km/s, 3.4 ps, 3.6%; branch 2 at q = (1/11, 1/5, −1/5), ×4, 18 cm⁻¹, 1.5 km/s, 7.2 ps, 3.3%; branch 3 at q = (1/11, 0, 0), ×2, 23 cm⁻¹, 3.0 km/s, 2.8 ps, 2.6%; branch 2 at q = (0, 1/5, 0), ×2, 15 cm⁻¹, 1.7 km/s, 5.9 ps, 2.5%; branch 2 at q = (0, 0, 1/5), ×2, 13 cm⁻¹, 1.8 km/s, 6.9 ps, 2.4%; branch 2 at q = (1/11, 1/5, 0), ×4, 18 cm⁻¹, 1.6 km/s, 4.1 ps, 2.1%; branch 1 at q = (1/11, 0, 0), ×2, 12 cm⁻¹, 1.6 km/s, 7.2 ps, 2.0%. The modes nearest Γ also stand for the longer waves that the mesh misses, so their shares, and those of the lowest frequencies, depend on the mesh. The four-phonon rates are sampled at random, so the lifetime and share of a mode that is scattered mostly that way can be far off.", "It would be 16% higher without four-phonon scattering, the same with one isotope of each element, and the same by relaxation times. Tunnelling between modes gives 77% of it, or 0.45 W/(m K), which is left out of the shares of the heat above. Our own correction for the longest sound waves, which phono3py's mesh samples poorly, gives 4% of the conductivity. In grains of 100 nm, whose walls scatter every phonon, it is 0.57 W/(m K), or 98% as much. That includes 0.45 W/(m K) of tunnelling, which was calculated again with the walls' scattering added to the modes' widths. Of the heat in those grains, tunnelling aside, half is carried below 28 cm⁻¹ and nine tenths below 160, and the lowest three branches carry 63%. With tunnelling, the conductivity within such a grain is 0.54 W/(m K) along a, 0.55 along b and 0.61 along c. Tunnelling isn't calculated again for the mean values without four-phonon scattering and with one isotope of each element, but is held at 0.45 W/(m K).", "By the fitted force constants, the lowest optical mode at Γ is 44 cm⁻¹, with 83% of its kinetic energy on Ag (43% on Ag2 and 40% on Ag1) and 13% on O; and the lowest mode of the waves that double the cell, at q = (0, 1/2, 1/2), is 26 cm⁻¹, with 76% of its kinetic energy on Ag (44% on Ag2 and 32% on Ag1) and 15% on O. Under 40 cm⁻¹ the fit can be off by tens of cm⁻¹, and can hide a weak instability. A mode can be low because its atoms are heavy, so these shares needn't show which atom is held most loosely.", "At 600 K its phonons are strongly damped. Heat then also shifts their frequencies, which is left out, and can change the value by a third or more.", "A separate calculation of its harmonic spectrum, by frozen waves, found no imaginary mode at its own wavevectors."]}, "run_times": {"this_property": ["Drawing of randomly displaced supercells: 4 s on 4 vCPUs (Intel Xeon).", "r²SCAN single point, 62 runs: from 11 s (72 atoms, 4 k-points) to 39 s (120 atoms, 6 k-points) on 16 vCPUs (AMD EPYC), summing to 21 min.", "r²SCAN single point, 12 runs: from 34 s (72 atoms, 3 k-points) to 53 s (120 atoms, 1 k-point) on 4 vCPUs (AMD EPYC), summing to 9.5 min.", "r²SCAN DFPT permittivity and Born charges with their ground state (24 atoms, 54 k-points, further k-points of its own for the field's response): 22 s on 16 vCPUs (AMD EPYC).", "phono3py and FourPhonon, phonon Boltzmann transport with three-phonon scattering and randomly sampled four-phonon processes, after a fit of force constants to given forces (24 atoms, 275 three-phonon q-points): 6.3 min on 16 vCPUs (Intel Xeon).", "Together these used 8.0 vCPU-hours."]}}